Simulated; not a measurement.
{"formula": "SnGeSe2", "space_group": "P2_1/m", "property": "Mössbauer parameters", "of": {"nucleus": "119Sn"}, "method": {"name": "r²SCAN+rVV10", "program": "dft", "known_error": "In our tests its isomer shifts missed 27 measured ones by 0.12 mm/s on average, and its splittings were typically a quarter off, and too large for tin(II)."}, "notes": ["The parameters are for atoms at rest. Velocities are for the γ ray of 23.87 keV. The splitting has the sign of eQVzz, for the excited level's tabulated quadrupole moment Q of −132 mb (Stone, IAEA, INDC(NDS)-0833, 2021).", "The isomer shift is against CaSnO₃ or SnO₂, from the density at the nucleus by a straight line that is fitted to the measured shifts of 27 sites. How well it ranks similar crystals hasn't been tested.", "Spin–orbit coupling is left out, which can move the gradients at and beside Sn. In our tests it moved some heavy elements' by next to nothing, and Bi's in Bi₂Se₃ by over half."], "caution": "The crystal's structure or ground state is in some doubt; see the notes after the results.", "structure": {"cell": {"a": 4.562, "b": 3.962, "c": 11.282, "beta": 90.44}, "sites": [["Sn", "2e", 0.1061, 0.25, 0.1223], ["Ge", "2e", 0.3724, 0.25, 0.6207], ["Se", "2e", -0.0072, 0.25, 0.3603], ["Se", "2e", 0.4847, 0.25, 0.8444]], "relaxed_in": "r²SCAN+rVV10", "starting_structure": "a calculated one from the Open Quantum Materials Database"}, "values": {"sites": {"Sn": {"isomer_shift_mm_per_s": 3.24, "quadrupole_splitting_mm_per_s": 1.07, "Vzz_1e21_V_per_m2": -12.8, "asymmetry": 0.16, "Vzz_axis": "at 42° to its shortest bond (to Se)"}}}, "ground_state": {"method": "r²SCAN+rVV10", "program": "dft", "energy_above_hull_meV_per_atom": 29, "magnetic_order": "none"}, "notes_on_the_results": {"notes": ["By Löwdin's projections, Sn's valence shell holds 1.77 s and 1.89 p electrons, of which the p orbital along the axis of Vzz holds 0.74 electrons, and the two across it 0.58 each on average. These counts move charge from anions to cations, so they compare only between sites with like neighbours, and to about 0.03 electron. In our tests an imbalance of under 0.2 electron followed the gradient poorly. In a few test crystals an s electron was worth about +3.6 mm/s of shift, and a p electron −0.4.", "The remaining notes are on the crystal's structure and ground state.", "Another structure of this formula, one from the Materials Project in space group Pmc2_1, lies 8 meV per atom below the crystal.", "At its size, the gap in r²SCAN+rVV10 is typically 20 to 40% too narrow, by our tests, and can be under half the real one."]}, "run_times": {"this_property": ["r²SCAN+rVV10 single point with electric field gradients (8 atoms, 192 k-points): 22 s on 4 vCPUs (AMD EPYC).", "r²SCAN+rVV10 single point (8 atoms, 192 k-points): 28 s on 4 vCPUs (AMD EPYC).", "Together these used 3.3 vCPU-minutes."]}}